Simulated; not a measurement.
{"formula": "La3Cu3Bi4", "space_group": "I-43d", "property": "large polarons", "method": {"name": "r²SCAN+rVV10, by Fröhlich's model and Feynman's solution of it, from the band masses, the Born charges and the vibrations at Γ, with the response to a field in r²SCAN", "program": "dft", "known_error": "In our tests on six simple semiconductors and halides, the electrons' coupling lay within 20% of the value that follows from measurements in five (listed by Devreese, arXiv:cond-mat/0004497) and was half of it in CuCl (whose measured phonon we took from memory), and holes, edges of d or f bands and compounds of Pb, Bi or Po weren't tested."}, "notes": ["Spin–orbit coupling is left out. Where an edge is made of the levels of Bi, other than s levels, it can change that carrier's mass severalfold, and the other values change with the mass.", "Masses are in electron masses, at the polar phonons' energy from each band edge, and α is the Fröhlich coupling. The model leaves out short-range forces, which can trap a carrier whatever its α.", "Here k is in the reciprocal vectors of the cell that is given.", "The remaining notes are on the crystal's structure and ground state.", "The ground state's band edges weren't searched for again with spin–orbit coupling, so its gap with that may be too wide. The ground state's two gaps alone don't show whether spin–orbit coupling has inverted the bands.", "With spin–orbit coupling a gap in r²SCAN+rVV10 is usually too narrow, unless the bands are inverted, so it needn't be nearer the real one than the gap without."], "caution": "Some of these results are doubtful; see the notes after them.", "values": {"electron_frohlich_coupling": 0.105, "electron_polaron_binding_meV": 1.6, "electron_polaron_mass_m_e": 0.27, "hole_frohlich_coupling": 0.172, "hole_polaron_binding_meV": 2.6, "hole_polaron_mass_m_e": 0.82, "mean_longitudinal_polar_phonon_meV": 15}, "structure": {"cell": {"a": 10.024}, "sites": [["La", "12a", 0.375, 0, 0.25], ["Cu", "12b", 0.875, 0, 0.25], ["Bi", "16c", 0.0805, 0.0805, 0.0805]], "relaxed_in": "r²SCAN+rVV10", "starting_structure": "a calculated one from the Materials Project"}, "ground_state": {"method": "r²SCAN+rVV10", "program": "dft", "energy_above_hull_meV_per_atom": 8, "magnetic_order": "none"}, "notes_on_the_results": {"notes": ["ε∞ is 25.27 and ε₀ is 30.5, and 1/ε∞ − 1/ε₀, as a mean over directions, is 0.00673. The longitudinal polar modes that screen most lie between 11 and 18 meV.", "Electrons, at Γ: the conductivity mass is 0.27, and α uses ⟨√m⟩² = 0.27, over 2 bands. Summed over the polar modes, α is 0.10, and with a mean phonon of 15 meV the length √(ħ/2mω) is 30.8 Å. The polaron is bound by 1.6 meV, and its mass is 0.27.", "Holes, at a point near k = (0.22, 0, 0): the conductivity mass is 0.80, and α uses ⟨√m⟩² = 0.71, over 2 bands. Summed over the polar modes, α is 0.17, and with a mean phonon of 15 meV the length √(ħ/2mω) is 18.8 Å. The polaron is bound by 2.6 meV, and its mass is 0.82. By direction and band, the masses run from about 0.24 to 1.5 or more, so one mass stands for them only roughly. At Γ the valence bands are within 0.05 eV of this edge, which a parabola with that conductivity mass wouldn't be, so the holes' values are rough.", "With so narrow a calculated gap, ε∞ and a light band's mass can be far off, and the polarons' values with them.", "Spin–orbit coupling may invert the bands, and these values, which leave it out, could then be far off.", "The remaining notes are on the crystal's structure and ground state.", "In r²SCAN+rVV10, a gap as narrow as this crystal's is often half the real one, or less."]}, "run_times": {"this_property": ["r²SCAN+rVV10 finite-difference Γ-point phonons with their ground state (20 atoms, 5×5×5 k-mesh): 5.3 min on 16 vCPUs (AMD EPYC).", "r²SCAN DFPT permittivity and Born charges with their ground state (20 atoms, 5×5×5 k-mesh, further k-points of its own for the field's response): 2.4 min on 16 vCPUs (AMD EPYC).", "r²SCAN+rVV10 single point with band energies, 2 runs (20 atoms, 4×4×4 k-mesh): 40 s (bands at 49 k-points) and 47 s (bands at 50 k-points) on 16 vCPUs (AMD EPYC).", "r²SCAN+rVV10 single point with band energies (20 atoms, 4×4×4 k-mesh, bands at 1 k-point): 17 s on 4 vCPUs (AMD EPYC).", "Together these used 2.5 vCPU-hours."]}}